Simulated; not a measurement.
{"formula": "Na2Tm2B2TeO10", "space_group": "P2_1/c", "property": "band gap", "method": {"name": "HSE06, without phonons or spin–orbit coupling, but for the values that name the coupling", "program": "our DFT code"}, "notes": ["Real 4f levels can lie within the gap, and absorb light below it.", "Coordinates of k are in the reciprocal axes of the conventional cell.", "The remaining notes are on the crystal's structure and ground state.", "Tm is calculated as trivalent, with its 4f electrons held in the core, so their moment and levels are left out. Its PAW file is pslibrary's, regenerated with an added f projector that was set by agreement with VASP.", "Tm's empty 4f level may really lie below the conduction band, and narrow the gap.", "The ground state's values with spin–orbit coupling are our DFT code's without it, plus the changes that VASP finds in r²SCAN, since our DFT code can't add it with our PAW files that hold 4f electrons in the core."], "caution": "Some of these results are doubtful; see the notes after them.", "structure": {"cell": {"a": 6.253, "b": 9.816, "c": 6.658, "beta": 103.54}, "sites": [["Na", "4e", 0.4153, 0.1108, 0.83], ["Tm", "4e", 0.1264, 0.6664, 0.0225], ["B", "4e", 0.3373, 0.0999, 0.3725], ["Te", "2a", 0, 0, 0], ["O", "4e", 0.0041, 0.1516, 0.8211], ["O", "4e", 0.1621, 0.6168, 0.3623], ["O", "4e", 0.1959, 0.0611, 0.4904], ["O", "4e", 0.2915, 0.0629, 0.1614], ["O", "4e", 0.4778, 0.6715, 0.0521]], "relaxed_in": "r²SCAN", "starting_structure": "a measured one from the Crystallography Open Database"}, "values": {"band_gap_eV": 5.08, "gap_type": "indirect", "valence_top_at": "zone-boundary point k = (0, 0.5, 0.5)", "conduction_bottom_at": "Γ", "least_direct_gap_eV": 5.12, "least_direct_gap_at": "Γ", "band_gap_with_spin_orbit_eV": 5.08, "least_direct_gap_with_spin_orbit_eV": 5.12}, "ground_state": {"method": "r²SCAN", "program": "our DFT code", "energy_above_hull_meV_per_atom": 0, "band_gap_eV": 3.94, "band_gap_with_spin_orbit_eV": 3.94, "magnetic_order_without_4f_moments": "none"}, "notes_on_the_results": {"notes": ["Spin–orbit coupling doesn't change the gap in VASP's r²SCAN on this structure, and so is taken not to change HSE06's. That is only an estimate. The least direct gap with it is estimated in the same way. The coupling can't be added in our DFT code, since our PAW files with 4f electrons in the core are only scalar-relativistic."], "on_the_method": {"known_error": "In our tests on crystals other than halides to which it gave 4 to 6 eV, HSE06 missed 14 measured band gaps by 0.4 eV on average, nearly always too narrow, and 28 edges of absorption by as much, either way."}}, "run_times": {"this_property": ["Our DFT code, HSE06 single point with band energies (34 atoms, 12 k-points, bands at 6 k-points): 3.0 min on 16 vCPUs (AMD EPYC)."]}}